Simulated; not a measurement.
{"formula": "Pb(SeO3)2", "space_group": "P2_1/c", "property": "orbital make-up of the electronic states", "method": {"name": "r²SCAN, with Löwdin's projections of the states", "program": "our DFT code", "known_error": "In our tests on 61 crystals, our DFT code and VASP agreed within 0.05 eV on a centre and 1 point on a share nine times in ten, but another choice of orbitals often changes a share by 10 to 60% of itself, and typically moves a centre by 0.1 eV, or by 0.3 for an early metal's d and 0.7 for a metal's p."}, "notes": ["Our DFT code projects the states on free atoms' orbitals, made orthogonal by Löwdin's method, and our own script averages over energy, so counts and shares are approximate.", "A shell's centre is the mean energy of the middle 80% of its filled states, over all its element's atoms, and its marks are the means around their 10% and 90% points. Its count includes its share of the bonds, so a formally empty shell has one too.", "What a shell has below the lowest energy that is counted, as in the 2s bands of N, O and F, is left out, so its count can be short.", "Energies are from the valence-band top, and states are counted down to −12 eV, or −17 for Pb 6s. A shell may have gaps between its marks, so its centre is a mean and needn't be a level. Weight in a distant band can pull a mark far out, and the centre too.", "The shares of the highest filled and the lowest empty state are means over any states that are degenerate with them. Those within 0.3 eV can differ, since a flatter band nearby can outweigh that state.", "The rest of the states lies in shells that aren't named, such as most elements' outer s, or in no orbital, as between the atoms.", "These states are calculated without spin–orbit coupling, which would split Pb 6p and Se 4p.", "The remaining notes are on the crystal's structure and ground state.", "The gap in r²SCAN is typically 20 to 30% too narrow, by our tests."], "values": {"filled_shells": {"Pb 6s": {"electrons_per_atom": 0.9, "centre_eV": -7.41, "lower_mark_eV": -11.1, "upper_mark_eV": -3.1}, "Pb 6p": {"electrons_per_atom": 0.9, "centre_eV": -4.32, "lower_mark_eV": -8.4, "upper_mark_eV": -1.5}, "Se 4p": {"electrons_per_atom": 2.1, "centre_eV": -4.51, "lower_mark_eV": -6.6, "upper_mark_eV": -1.1}, "O 2p": {"electrons_per_atom": 4.8, "centre_eV": -2.43, "lower_mark_eV": -6.3, "upper_mark_eV": -0.6}}, "shares_within_0.3_eV_of_the_valence_band_top_percent": {"O 2p": 77, "Se 4p": 10, "Pb 6p": 1, "the rest": 12}, "shares_within_0.3_eV_of_the_conduction_band_bottom_percent": {"O 2p": 39, "Pb 6s": 37, "Se 4p": 11, "the rest": 13}, "shares_of_the_highest_filled_state_percent": {"O 2p": 73, "Se 4p": 12, "the rest": 14}, "shares_of_the_lowest_empty_state_percent": {"Pb 6s": 38, "O 2p": 38, "Se 4p": 11, "the rest": 13}}, "structure": {"cell": {"a": 4.866, "b": 8.874, "c": 7.18, "beta": 110.12}, "sites": [["Pb", "2a", 0, 0, 0], ["Se", "4e", 0.363, 0.1537, 0.6893], ["O", "4e", 0.0824, 0.062, 0.7308], ["O", "4e", 0.276, 0.1618, 0.2086], ["O", "4e", 0.3685, 0.6526, 0.58]], "relaxed_in": "r²SCAN", "starting_structure": "a calculated one from the Materials Project"}, "ground_state": {"method": "r²SCAN", "program": "our DFT code", "energy_above_hull_meV_per_atom": 94, "magnetic_order": "none"}, "run_times": {"this_property": ["Our DFT code, r²SCAN single point with density of states (18 atoms, 72 k-points, 756-point k-mesh for the density of states): 40 s on 16 vCPUs (AMD EPYC)."]}}